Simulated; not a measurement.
{"formula": "Ag2VBr6", "space_group": "C2/c", "property": "magnetic ordering temperature, exchange couplings and magnons", "method": {"name": "r²SCAN+U+rVV10 (U = 1 eV on V) fit to collinear orders' energies, with a classical Monte Carlo", "program": "The DFT code and UppASD 6.0.2", "known_error": "On oxides and fluorides with a U it was mostly too low, and came within a quarter of the measured ordering temperature for 7 of 9 in our first test but only 1 of 11 in a second, where it gave 0.1 to 2 times the measured one, and it was far too high for a ferromagnetic iodide."}, "notes": ["These values belong to the calculated collinear order, which may well not be the real one, and another order would have others.", "The couplings are from the energies of collinear orders, with the relaxed crystal held. 11 runs were made, in cells of up to 36 atoms. The k-meshes have 16 to 36 points.", "The Curie–Weiss temperature is much rougher than an ordering temperature, and can have the wrong sign where couplings compete.", "With the same couplings, quantum spins S would have mean-field and Curie–Weiss temperatures (S + 1)/S times as large as these classical ones.", "With a U the couplings and magnons may still be too strong. Classical spins order too low, which can hide that in the temperature.", "The remaining notes are on the crystal's structure and ground state.", "In our tests on five chlorides and bromides, the gap in r²SCAN with a U was up to 1.5 eV too narrow.", "r²SCAN+U+rVV10 can choose the wrong magnetic order, or give one to a crystal that really has none.", "A U can give moments to a compound with one d electron that really has none, as it does the metal SrVO₃, and VO₂, whose ions really pair."], "caution": "Some of these results are doubtful; see the notes after them.", "values": {"curie_temperature_K": null}, "structure": {"cell": {"a": 15.583, "b": 11.98, "c": 6.641, "beta": 111.54}, "sites": [["Ag", "8f", 0.2139, 0.0109, 0.439], ["V", "4e", 0, 0.3036, 0.25], ["Br", "8f", 0.0715, 0.2053, 0.5632], ["Br", "8f", 0.1082, 0.425, 0.207], ["Br", "8f", 0.2002, 0.154, 0.1559]], "relaxed_in": "r²SCAN+U+rVV10 (U = 1 eV on V)", "starting_structure": "a calculated one from the Alexandria database"}, "ground_state": {"method": "r²SCAN+U+rVV10", "program": "dft", "energy_above_hull_meV_per_atom": 140, "magnetic_order": "ferromagnetic", "kind_of_order_is_decided_in_this_method": false}, "notes_on_the_results": {"notes": ["The fit is too poor for any of the figures below to be given as a value. Such a misfit comes from couplings of more than two spins, from orbitals that are filled differently in different orders, or from longer couplings than could be fitted.", "They are fitted to E = −Σ J e·e over pairs of unit vectors, so a positive J favours parallel spins. There are 4 couplings, out to 8.0 Å, which take in those of longer bonds. Of the couplings, 1 is too small to tell from none, and taken as none. The fit misses the energies by 0.11 meV per spin, where those energies span 1.6 meV per spin. The spins are V 1.0 μB, by the orders' net moments.", "The chief couplings in meV, each with the first atom's number of such neighbours: V–V +0.59 (2 at 5.76 Å), +0.20 (2 at 6.64 Å), −0.15 (2 at 7.37 Å).", "All of one atom's couplings add up to: V +1.26 meV.", "Cooled in UppASD, the model ends in another collinear order, 0.31 meV per spin below this order. That gain is 32.7% of the cooled state's energy. In that state the V–V pairs at 7.37 Å that are parallel in this order have a mean cosine of −1.00.", "In a classical Monte Carlo (UppASD) the cooled state orders at 4.0 K, against 7.3 K in mean field. That state isn't the collinear order that was calculated. The Curie–Weiss temperature is +4.9 K for these classical spins.", "The remaining notes are on the crystal's structure and ground state.", "The crystal's relaxation moved far from the starting structure.", "The magnetic order is undecided, since the lowest states are too close to rank with confidence."]}, "run_times": {"this_property": ["r²SCAN+U+rVV10 single point, 11 runs (spin-polarised): from 26 s (18 atoms, 36 k-points) to 2.0 min (36 atoms, 24 k-points) on 16 vCPUs (Intel Xeon), summing to 9.8 min.", "UppASD, classical Heisenberg Monte Carlo temperature scan with the model's ground state (2 spins and 6 couplings per cell, supercells of some thousands of spins): 64 s on 16 vCPUs (AMD EPYC).", "Together these used 2.9 vCPU-hours."]}}